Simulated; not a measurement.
{"formula": "Cu3NbTe4", "space_group": "P-43m", "property": "Bader charges", "method": {"name": "r²SCAN+rVV10, with Bader's analysis of the density", "program": "our DFT code", "known_error": "In our tests on over 100 crystals, our DFT code's and VASP's mean charges of an element differed by 0.01 e in the median, and by about 0.3 e at most, in perchlorates, where our DFT code's match a calculation with all the electrons."}, "notes": ["A Bader charge is not an oxidation state: in a salt it's usually smaller, and in an alloy it also counts how the atoms share the space.", "Our own script averages the atoms' charges, and gives any maximum of the density on a bond between two like atoms of a non-metal or metalloid to those atoms.", "The values leave out spin–orbit coupling.", "The remaining notes are on the crystal's structure and ground state.", "r²SCAN+rVV10 puts Cu's and Ag's filled d levels too high, so such a compound's gap is typically 0.6 to 1.1 eV too narrow, and can close."], "values": {"mean_charges_e": {"Cu": 0.13, "Nb": 1.28, "Te": -0.42}, "mean_basin_volumes_Å3": {"Cu": 16.0, "Nb": 15.8, "Te": 35.5}}, "structure": {"cell": {"a": 5.905}, "sites": [["Cu", "3c", 0, 0.5, 0.5], ["Nb", "1b", 0.5, 0.5, 0.5], ["Te", "4e", 0.2407, 0.2407, 0.2407]], "relaxed_in": "r²SCAN+rVV10", "starting_structure": "a calculated one from the Materials Project"}, "ground_state": {"method": "r²SCAN+rVV10", "program": "our DFT code", "energy_above_hull_meV_per_atom": 0, "magnetic_order": "none"}, "run_times": {"this_property": ["Our DFT code, r²SCAN+rVV10 single point with Bader charges (8 atoms, 256 k-points): 11 s on 4 vCPUs (AMD EPYC)."]}}